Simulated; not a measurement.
{"formula": "Li2ZrI6", "space_group": "R-3", "property": "refractive index and optical absorption", "method": {"name": "r²SCAN+rVV10 by independent particles, moved to HSE06's gap, without excitons, local fields, phonons or spin–orbit coupling", "program": "dft", "known_error": "In our tests on 54 crystals with direct gaps over 1.2 eV, it missed the refractive index measured below the gap by 3% on average, while Abbe numbers were about a quarter too high, and absorption near the edge was often only half the measured."}, "notes": ["Local fields would lower the index and the absorption most for light polarised perpendicular to its layers. In our tests on four layered semiconductors, that index less the one within the layers was 0.2 to 0.6 too high, so a large birefringence may be half the real one, and a small one many times too small or of the wrong sign. If p, d or f levels of I form a band edge, spin–orbit coupling mixes them, which can brighten a weak or forbidden transition, though not one that parity forbids, and can shrink the spread between polarisations.", "The onsets share the error of HSE06's gap. In our tests on 150 semiconductors to which it gave 1 to 4 eV, HSE06 missed the measured gap by 0.3 eV on average, and was up to about 1 eV too narrow in ionic ones.", "The remaining notes are on the crystal's structure and ground state.", "The gap of a halide in r²SCAN+rVV10 is typically 25 to 35% too narrow, by our tests.", "With spin–orbit coupling a gap in r²SCAN+rVV10 is usually too narrow, so it needn't be nearer the real one than the gap without."], "caution": "Some of these results are doubtful; see the notes after them.", "values": {"refractive_index_at_long_wavelengths": 2.27, "electronic_permittivity": 5.16, "refractive_index_at_589_nm": 2.5, "birefringence_at_long_wavelengths": 0.011, "birefringence_at_589_nm": 0.003, "abbe_number": null, "onset_of_direct_absorption_at_1_per_μm_eV": 2.67, "onset_above_band_gap_eV": 0.1, "onset_of_direct_absorption_at_10_per_μm_eV": 2.86, "direct_absorption_at_589_nm_per_μm": 0, "efficiency_of_an_ideal_solar_cell_0.5_μm_thick_by_direct_absorption_percent": 9.0}, "structure": {"cell": {"a": 7.209, "c": 20.374}, "sites": [["Li", "6c", 0, 0, 0.3328], ["Zr", "3a", 0, 0, 0], ["I", "18f", 0.0016, 0.3243, 0.0822]], "relaxed_in": "r²SCAN+rVV10", "starting_structure": "a calculated one, made by putting other elements into a structure from the Materials Project or the Crystallography Open Database and relaxing it with the learned potential PET-OMat"}, "ground_state": {"method": "r²SCAN+rVV10", "program": "dft", "energy_above_hull_meV_per_atom": 0, "magnetic_order": "none"}, "notes_on_the_results": {"notes": ["Every transition is moved up by 0.58 eV, which makes the least direct gap 2.63 eV, as in HSE06. The band gap in HSE06 is 2.56 eV, and without phonons nothing is absorbed between the two.", "The transition across r²SCAN+rVV10's least direct gap, at Γ, is weak: its Kane energy 2|p|²/m is 0.61 eV, as a mean over polarisations (0.00 across c and 1.8 along c). The first transition at that point whose mean Kane energy is 1 eV or more lies 0.31 eV higher.", "Some polarisation reaches 1 per μm at 2.63 eV, and at 2.72 eV all of them do, a spread of 0.09 eV. By axis, it is first reached at 2.72 eV across c and 2.63 eV along c.", "Up to 10 eV, the mean ε₂, smoothed by 0.1 eV, has peaks of 6.5 at 3.1 eV, 3.8 at 5.3 eV and 7.1 at 7.8 eV.", "The mean index rises by 0.3179 from 656 to 486 nm, for an Abbe number of 4.7, which doesn't count, since the crystal absorbs at or near those wavelengths.", "Sunlight (AM1.5G) offers 5.4 mA/cm² above the band gap of 2.56 eV, of which a film 500 nm thick on a mirror, with no reflection at its front, absorbs 4.3 by direct transitions. With only the radiative loss of a perfect absorber with that gap, a film's efficiency would be 9.0%.", "Spin–orbit coupling, which is left out, narrows the least direct gap by 0.37 eV, and may move the onsets by as much. A solar cell's efficiency could be far from this one."]}, "run_times": {"this_property": ["HSE06 single point with band energies (9 atoms, 50 k-points, bands at 2 k-points): 29 s on 16 vCPUs (AMD EPYC).", "r²SCAN+rVV10 single point with independent-particle optics (9 atoms, 4×4×4 k-mesh, 118 bands, k·p interpolation between the k-points): 51 s on 4 vCPUs (Intel Xeon).", "r²SCAN+rVV10 single point with independent-particle optics (9 atoms, 4×4×4 k-mesh, 1 k-point for the optics, 24 empty bands): 43 s on 4 vCPUs (Intel Xeon).", "Together these used 14 vCPU-minutes."]}}